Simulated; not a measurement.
{"formula": "Ag4Zn", "space_group": "C2/m", "property": "orbital make-up of the electronic states", "method": {"name": "r²SCAN, with Löwdin's projections of the states", "program": "our DFT code", "known_error": "In our tests on 61 crystals, our DFT code and VASP agreed within 0.05 eV on a centre and 1 point on a share nine times in ten, but another choice of orbitals often changes a share by 10 to 60% of itself, and typically moves a centre by 0.1 eV, or by 0.3 for an early metal's d and 0.7 for a metal's p."}, "notes": ["Our DFT code projects the states on free atoms' orbitals, made orthogonal by Löwdin's method, and our own script averages over energy, so counts and shares are approximate.", "A shell's centre is the mean energy of the middle 80% of its filled states, over all its element's atoms, and its marks are the means around their 10% and 90% points. Its count includes its share of the bonds, so a formally empty shell has one too.", "In our tests against measurement (in arXiv:1505.05245 and arXiv:2007.11150), r²SCAN put the d states of Zn and Cd 1.6 to 3.2 eV too high.", "Energies are from the Fermi level, and states are counted down to −12 eV, or −17 for Zn 3d. A shell may have gaps between its marks, so its centre is a mean and needn't be a level. Weight in a distant band can pull a mark far out, and the centre too.", "Densities of states are of both spins, and are converged to about 5%, except beside narrow peaks and in dips. Those at the Fermi level are averaged over about 0.1 eV, so beside a steep edge they take in its tail."], "caution": "Some of these results are doubtful; see the notes after them.", "structure": {"cell": {"a": 9.686, "b": 2.918, "c": 7.054, "beta": 123.46}, "sites": [["Ag", "4i", 0.2134, 0, 0.8036], ["Ag", "4i", 0.4093, 0, 0.6147], ["Zn", "2a", 0, 0, 0]], "relaxed_in": "r²SCAN", "starting_structure": "a calculated one from the Alexandria database"}, "values": {"filled_shells": {"Ag 4d": {"electrons_per_atom": 9.9, "centre_eV": -4.94, "lower_mark_eV": -6.3, "upper_mark_eV": -3.7}, "Zn 3d": {"electrons_per_atom": 10.0, "centre_eV": -7.71, "lower_mark_eV": -7.9, "upper_mark_eV": -7.0}}, "states_at_the_fermi_level_per_eV_per_atom": 0.26, "mean_states_per_eV_per_atom_in_ranges_from_the_fermi_level": {"−1.5 to 0 eV": 0.25, "−0.3 to 0 eV": 0.26, "0 to 0.3 eV": 0.27, "0 to 1.5 eV": 0.25}, "shares_at_the_fermi_level_percent": {"Ag 4d": 12, "the rest": 88}, "states_at_the_fermi_level_per_eV_per_atom_of_its_element": {"Ag 4d": 0.037, "Zn 3d": 0.005}}, "ground_state": {"method": "r²SCAN", "program": "our DFT code", "energy_above_hull_meV_per_atom": 10, "magnetic_order": "none"}, "notes_on_the_results": {"notes": ["Within 1.5 eV of the Fermi level the density of states, per eV and atom and averaged over about 0.1 eV, is highest (0.29) at −0.75 eV. Within 1.5 eV of the Fermi level it is lowest (0.22) at −1.30 eV.", "The rest of the states lies in shells that aren't named, such as most elements' outer s, or in no orbital, as between the atoms. At the Fermi level it is so large that the named shells are a poor description. Most metals' empty p shells aren't projected on, so their neighbours' counts and shares take in part of that weight."]}, "run_times": {"this_property": ["Our DFT code, r²SCAN single point with density of states (5 atoms, 13×13×13 k-mesh, 24×24×24 k-mesh for the density of states): 59 s on 16 vCPUs (Intel Xeon)."]}}